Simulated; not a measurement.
{"formula": "BaMgAsF", "space_group": "P4/nmm", "property": "band gap under pressure", "method": {"name": "r²SCAN, from cells of slightly less and more volume with the shape and atoms relaxed, at 0 K", "program": "dft", "known_error": "In our tests of r²SCAN on nine mostly stiff crystals without moments, the gap's dE/d ln V was on average 1.0 eV from the measured one and its dE/dP 7 meV per GPa, though a soft crystal's error per GPa can be many times that."}, "notes": ["The remaining notes are on the crystal's structure and ground state.", "The gap in r²SCAN is typically 20 to 30% too narrow, by our tests."], "caution": "Some of these results are doubtful; see the notes after them.", "structure": {"origin_choice": 2, "cell": {"a": 4.397, "c": 9.608}, "sites": [["Ba", "2c", 0.25, 0.25, 0.346], ["Mg", "2a", 0.75, 0.25, 0], ["As", "2c", 0.25, 0.25, 0.8401], ["F", "2b", 0.75, 0.25, 0.5]], "relaxed_in": "r²SCAN", "starting_structure": "a calculated one, made by putting other elements into a structure from the Materials Project or the Crystallography Open Database and relaxing it with the learned potential PET-OMat"}, "values": {"gap_slope_with_pressure_meV_per_GPa": 8.5, "gap_slope_with_log_volume_eV": -0.41, "least_direct_gap_slope_with_log_volume_eV": -0.41, "hydrostatic_bulk_modulus_GPa": 47.9}, "ground_state": {"method": "r²SCAN", "program": "dft", "energy_above_hull_meV_per_atom": 0, "band_gap_eV": 1.96, "magnetic_order": "none"}, "notes_on_the_results": {"notes": ["With 2% less and more volume (steps of 0.02 in ln V), and the shape and atoms relaxed, the pressure changes by +1.00 and −0.91 GPa, which is a bulk modulus of 47.9 GPa. Each 1% of volume changes a by 0.26% and c by 0.48%.", "The r²SCAN gap changes by +7 meV when squeezed and by −9 meV when stretched, so dE/d ln V is −0.41 eV and dE/dP is 8.5 meV per GPa.", "The gap stays direct, so the least direct gap has nearly the same slope.", "A slope of under 1 eV in the volume is within the method's error, so even its sign is unsure."]}, "run_times": {"this_property": ["r²SCAN relaxation in a fixed cell, 7 runs (8 atoms, 196 k-points): from 12 s (1 step) to 26 s (4 steps) on 4 vCPUs (AMD EPYC), summing to 2.0 min.", "r²SCAN single point with band energies, 3 runs (8 atoms, bands at 30 k-points): from 11 s (64 k-points) to 11 s (75 k-points) on 4 vCPUs (AMD EPYC), summing to 33 s.", "Together these used 10 vCPU-minutes."]}}